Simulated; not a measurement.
{"molecule": "GeMe3(OtBu)", "what": "The cross section and rate for the ionisation of (tert-butoxy)trimethylgermane by electrons, with its polarisability, in the gas", "formula": "C7H18GeO", "ligands": {"Me": "methyl", "OtBu": "tert-butoxo"}, "about": "Each species is calculated as one molecule in vacuum, in its lowest form found. Molecules are chosen to fill series, and some have never been made.", "series": ["The ions of Ge(OtBu)X3, in the gas", "The ions of GeMe3X, in the gas"], "method": {"structure": "The lowest form found of the neutral, a singlet, from starts that the learned potential OrbMol-v2 proposed. It was relaxed in ωB97X-D3(BJ), in PySCF.", "cross_section": "The binary-encounter-Bethe (BEB) model of Kim and Rudd (Phys. Rev. A 50, 3954), a formula with no fitted constant, on the binding and kinetic energies of Hartree–Fock orbitals from PySCF 2.15.1. Those are in def2-TZVP. The level with the largest share (84%) of the orbital that ωB97X-D3(BJ)'s ion lacks is moved to ωB97M-V's vertical ionisation energy, as is any that lies above that, and the others keep Hartree–Fock's energies, which are often too deep. The rates depend strongly on those levels, so they're rougher than the peak. It's the total over all the ions that a collision gives, but leaves out excitation followed by autoionisation. Orbitals of like energies are listed together. Atoms beyond Ne have that basis uncontracted, and SBKJC core potentials, after Huo and Kim (Chem. Phys. Lett. 319, 576). Ionisation from those cores is left out.", "on_G₀W₀'s_levels": "The same sum, on ωB97X-D3(BJ)'s orbitals in that basis, with their binding energies from PySCF's G₀W₀ (density-fitted, by analytic continuation), and with no level moved. Each estimates a band of the photoelectron spectrum, without spin–orbit coupling, though beyond about 20 eV a real band often breaks up into satellites. Levels that DFT puts deeper than 40 eV only keep DFT's energies, and are marked so. A level's make-up is Löwdin's, in the free atoms' orbitals.", "dipole_and_polarisability": "ωB97M-V without its VV10 term, in PySCF, with all electrons in x2c-TZVPPall and diffuse functions. The polarisability is the electronic part alone, from the dipole in small static fields."}, "checks_against_measurements": ["On 13 measured peak cross sections of main-group molecules (etchants, CO2 and halides of Si, Ga, Ge and Sn), BEB on Hartree–Fock's levels is off by a mean of 1.54 Å² (20.6%), and it misses the limits that were set beforehand (20% in values, 50% in their differences, and 85% of those with the right sign). Its mean signed error is -9.8%, and its largest is 3.71 Å². Its differences between related molecules are 38% off, and 10 of the 11 that are clearly not zero have the right sign. On those 13, BEB on G₀W₀'s levels is off by 22.7%, and misses the limits too. On 7 more (alcohols, oxides of nitrogen and C2H2), which are too few to judge, the two are off by 12.5% and 20.6%, or 16.1% and 19.5% with a rough value for SiMe4.", "The rates, and the cross sections away from the peak, aren't checked.", "On 240 measured photoelectron bands up to 20 eV, of 50 small closed-shell molecules with no metal (matched in order), G₀W₀ is off by a mean of 0.24 eV (1.6%) and at most 1.0 eV, which passes the limit of 3% that was set beforehand. On 58 measured first bands of closed shells, many with heavy atoms, G₀W₀ is off by a mean of 0.15 eV (1.3%) and at most 0.5 eV, which passes the limit of 3% that was set beforehand. Radicals' aren't checked.", "On 16 measured polarisabilities (of hydrides, halides, three metallocenes and OsO4), ωB97M-V is off by a mean of 0.31 Å³ (3.6%), which passes the limit of 6% that was set beforehand, as do its trends. It had no case like this one, so this counts as unchecked."], "vertical_ionisation_energy_eV": {"ωB97M-V": 9.1, "PBE0-D3(BJ)": 8.79, "r²SCAN-D4": 8.59, "B2GP-PLYP-D3(BJ)": 9.2}, "Hartree–Fock_orbitals_[binding_eV,kinetic_eV,electrons]": [[10.7, 42.8, 2, "moved to the ionisation energy"], [11.0, 37.0, 2], [11.8, 38.2, 4], [13.4, 36.0, 4], [13.7, 39.9, 2], [13.8, 28.6, 2], [14.6, 27.4, 8], [15.1, 25.5, 4], [15.4, 25.3, 4], [16.2, 25.0, 2], [16.7, 30.4, 4], [18.0, 30.8, 2], [20.6, 40.1, 2], [25.1, 33.8, 8], [26.2, 29.2, 2], [28.6, 40.2, 2], [35.6, 66.1, 2], [305.3, 435.9, 14], [558.2, 794.4, 2]], "BEB_cross_section_Å²": {"10 eV": 0.124, "12 eV": 0.537, "15 eV": 2.11, "20 eV": 7.41, "30 eV": 15.4, "50 eV": 22.2, "70 eV": 23.7, "100 eV": 23.2, "200 eV": 18.4, "500 eV": 10.8, "1000 eV": 6.54}, "its_peak": {"eV": 76, "Å²": 23.8}, "BEB_rate_coefficient_for_Maxwellian_electrons_m³_per_s": {"kT = 2 eV": {"value": 3.9e-16, "with_the_methods'_highest_and_lowest_ionisation_energies": [3.8e-16, 4.6e-16]}, "kT = 3 eV": {"value": 3.5e-15, "with_the_methods'_highest_and_lowest_ionisation_energies": [3.5e-15, 3.8e-15]}, "kT = 5 eV": {"value": 2.6e-14, "with_the_methods'_highest_and_lowest_ionisation_energies": [2.6e-14, 2.7e-14]}, "kT = 10 eV": {"value": 1.5e-13, "with_the_methods'_highest_and_lowest_ionisation_energies": [1.5e-13, 1.5e-13]}}, "on_G₀W₀'s_levels": {"G₀W₀_levels_[binding_eV,kinetic_eV,electrons,make-up]": [[9.5, 52.7, 2, "55% O 2p, 34% C 2p"], [10.0, 48.4, 2, "43% O 2p, 41% C 2p"], [10.9, 33.3, 4, "62% C 2p"], [12.4, 36.0, 4, "52% C 2p, 29% H 1s"], [12.7, 40.0, 2, "45% C 2p, 25% O 2p"], [13.0, 29.2, 2, "57% C 2p, 41% H 1s"], [13.7, 28.1, 6, "59% C 2p, 36% H 1s"], [14.0, 26.8, 4, "59% C 2p, 36% H 1s"], [14.4, 25.3, 6, "59% C 2p, 34% H 1s"], [15.1, 26.2, 2, "60% C 2p, 22% H 1s"], [15.4, 29.5, 4, "60% C 2p, 22% H 1s"], [16.5, 30.8, 2, "51% C 2p"], [18.5, 40.5, 2, "25% O 2p, 23% C 2p"], [22.2, 34.7, 8, "49% C 2s, 35% H 1s"], [22.9, 29.7, 2, "47% C 2s, 32% H 1s"], [24.7, 41.5, 2, "51% C 2s"], [29.9, 65.1, 2, "59% O 2s"], [279.3, 435.5, 14, "99% C 1s", "DFT's"], [521.9, 793.8, 2, "100% O 1s", "DFT's"]], "BEB_cross_section_Å²": {"10 eV": 0.0565, "12 eV": 0.721, "15 eV": 3.14, "20 eV": 9.39, "30 eV": 18.3, "50 eV": 25.4, "70 eV": 26.8, "100 eV": 25.9, "200 eV": 20.4, "500 eV": 11.9, "1000 eV": 7.16}, "its_peak": {"eV": 72, "Å²": 26.8}, "BEB_rate_coefficient_for_Maxwellian_electrons_m³_per_s": {"kT = 2 eV": 5.1e-16, "kT = 3 eV": 4.6e-15, "kT = 5 eV": 3.3e-14, "kT = 10 eV": 1.8e-13}, "agreement": "Its first level, at 9.46 eV, is 4% above ωB97M-V's vertical ionisation energy. Its peak is 13% above that on Hartree–Fock's levels, and its rate at kT = 3 eV is 30% above theirs."}, "in_ωB97M-V": {"dipole_moment_D": 1.26, "mean_polarisability_Å³": 18.1}, "atoms_in_ωB97X-D3(BJ)_Å": "Ge 0.000 0.000 0.000; C 1.120 0.469 -1.526; H 1.596 -0.439 -1.928; H 1.913 1.164 -1.211; H 0.540 0.941 -2.332; C 0.997 -1.069 1.277; H 0.366 -1.310 2.144; H 1.341 -2.008 0.818; H 1.875 -0.509 1.632; C -1.602 -0.944 -0.592; H -2.249 -1.188 0.263; H -1.302 -1.886 -1.078; H -2.183 -0.357 -1.318; C -1.276 2.858 -0.835; C -1.318 2.490 0.653; C -0.898 3.695 1.499; C -2.727 2.035 1.051; O -0.381 1.460 0.962; H -1.592 2.011 -1.465; H -1.954 3.700 -1.047; H -0.257 3.151 -1.129; H -0.896 3.421 2.565; H -1.585 4.544 1.353; H 0.120 4.012 1.224; H -2.735 1.730 2.109; H -3.053 1.179 0.442; H -3.459 2.848 0.916", "run_times": ["ωB97X-D3(BJ) relaxations of a neutral species, with its vibrations, and its single points in four functionals and with spin–orbit coupling, and its ions at that structure, its Hartree–Fock orbitals and its dipole in small fields, in PySCF (27 atoms): 1,807 s on 8 vCPUs (AMD EPYC).", "ωB97X-D3(BJ) single points of a neutral and its cation, with the neutral's Hartree–Fock orbitals and G0W0 levels, in PySCF (27 atoms): 306 s on 8 vCPUs (Intel Xeon)."]}